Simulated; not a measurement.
{"formula": "Sc2AgIn", "space_group": "P4/mmm", "property": "orbital make-up of the electronic states", "method": {"name": "r²SCAN, with Löwdin's projections of the states", "program": "our DFT code", "known_error": "In our tests on 61 crystals, our DFT code and VASP agreed within 0.05 eV on a centre and 1 point on a share nine times in ten, but another choice of orbitals often changes a share by 10 to 60% of itself, and typically moves a centre by 0.1 eV, or by 0.3 for an early metal's d and 0.7 for a metal's p."}, "notes": ["Our DFT code projects the states on free atoms' orbitals, made orthogonal by Löwdin's method, and our own script averages over energy, so counts and shares are approximate.", "A shell's centre is the mean energy of the middle 80% of its filled states, over all its element's atoms, and its marks are the means around their 10% and 90% points. Its count includes its share of the bonds, so a formally empty shell has one too.", "Energies are from the Fermi level, and states are counted down to −12 eV, or −17 for Sc 3d, In 5s and In 5p. A shell may have gaps between its marks, so its centre is a mean and needn't be a level. Weight in a distant band can pull a mark far out, and the centre too.", "Densities of states are of both spins, and are converged to about 5%, except beside narrow peaks and in dips. Those at the Fermi level are averaged over about 0.1 eV, so beside a steep edge they take in its tail.", "The rest of the states lies in shells that aren't named, such as most elements' outer s, or in no orbital, as between the atoms. Most metals' empty p shells aren't projected on, so their neighbours' counts and shares take in part of that weight.", "The d shell of Sc is wide enough to take in part of the neighbours' states, so its weight in the filled states and at the Fermi level can be too high.", "These states are calculated without spin–orbit coupling, which would split In 5p."], "caution": "The crystal's structure or ground state is in some doubt; see the notes after the results.", "values": {"filled_shells": {"Sc 3d": {"electrons_per_atom": 1.8, "centre_eV": -1.71, "lower_mark_eV": -5.1, "upper_mark_eV": -0.2}, "Ag 4d": {"electrons_per_atom": 9.7, "centre_eV": -5.14, "lower_mark_eV": -5.5, "upper_mark_eV": -4.6}, "In 5s": {"electrons_per_atom": 1.3, "centre_eV": -6.04, "lower_mark_eV": -7.6, "upper_mark_eV": -2.9}, "In 5p": {"electrons_per_atom": 2.8, "centre_eV": -2.37, "lower_mark_eV": -5.3, "upper_mark_eV": -0.7}}, "states_at_the_fermi_level_per_eV_per_atom": 0.77, "mean_states_per_eV_per_atom_in_ranges_from_the_fermi_level": {"−1.5 to 0 eV": 0.61, "−0.3 to 0 eV": 0.65, "0 to 0.3 eV": 1.21, "0 to 1.5 eV": 1.12}, "shares_at_the_fermi_level_percent": {"Sc 3d": 76, "In 5p": 9, "Ag 4d": 3, "In 5s": 1, "the rest": 12}, "states_at_the_fermi_level_per_eV_per_atom_of_its_element": {"Sc 3d": 1.18, "Ag 4d": 0.088, "In 5s": 0.017, "In 5p": 0.27}}, "structure": {"cell": {"a": 4.924, "c": 3.51}, "sites": [["Sc", "2e", 0, 0.5, 0.5], ["Ag", "1a", 0, 0, 0], ["In", "1c", 0.5, 0.5, 0]], "relaxed_in": "r²SCAN", "starting_structure": "a calculated one from the Open Quantum Materials Database"}, "ground_state": {"method": "r²SCAN", "program": "our DFT code", "energy_above_hull_meV_per_atom": 22, "magnetic_order": "none"}, "notes_on_the_results": {"notes": ["Within 1.5 eV of the Fermi level the density of states, per eV and atom and averaged over about 0.1 eV, is highest (1.58) at +0.90 eV. Within 1.5 eV of the Fermi level it is lowest (0.47) at −0.35 eV.", "The remaining notes are on the crystal's structure and ground state.", "Another structure of this formula, one from the Materials Project in space group Fm-3m, lies 21 meV per atom below the crystal."]}, "run_times": {"this_property": ["Our DFT code, r²SCAN single point with density of states (4 atoms, 490 k-points, 3,211-point k-mesh for the density of states): 24 s on 4 vCPUs (Intel Xeon)."]}}